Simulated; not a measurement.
{"formula": "YMg2", "space_group": "P6_3/mmc", "property": "surface energy and work function", "of": {"face": "(1 0 -1 1)", "termination": "half a plane of Mg, with 2 Mg at 0.37 Å beneath it as cut"}, "method": {"name": "r²SCAN on a slab", "program": "dft", "known_error": "In our r²SCAN tests, work functions were 0.2 eV too low on average and up to 0.7 (37 faces of 16 crystals), and five elements' mean surface energies within 21% of measurement; compounds' are untested."}, "notes": ["The surface stress is rough: in our test on one face of a metal, it went from 0.8 to 1.9 N/m with the mesh and the thickness.", "The cut leaves half of one plane on each side, and a face that ends in a whole plane can have very different values.", "The cut breaks 28.1 Y–Mg (3.53 to 3.55 Å), 10.4 Mg–Mg (2.95 to 3.05 Å) and 4.4 Y–Y (3.72 Å) bonds per nm², for the two new faces together.", "The slab is bare and stoichiometric. A learned potential (PET-OMat) chose its cut and starting positions, from which r²SCAN relaxed it. A reconstruction may have been missed, and no other thickness was tried."], "structure": {"cell": {"a": 6.051, "c": 9.866}, "sites": [["Y", "4f", "1/3", "2/3", 0.0652], ["Mg", "2a", 0, 0, 0], ["Mg", "6h", 0.8291, 0.6582, 0.25]], "relaxed_in": "r²SCAN", "starting_structure": "a measured one from the Crystallography Open Database", "slab": {"atoms": 72, "thickness_A": 13.9, "surface_cell": {"a": 6.05, "b": 22.34, "gamma": 90.0}}}, "values": {"surface_energy_J_per_m2": 1.01, "work_function_eV": 3.47, "tensile_surface_stress_averaged_over_directions_N_per_m": 0.5, "outer_atoms_move_out_from_slab_middle_A": {"Mg": -0.3}}, "ground_state": {"method": "r²SCAN", "program": "dft", "energy_above_hull_meV_per_atom": 0, "magnetic_order": "none"}, "notes_on_the_results": {"notes": ["Another cut of this face gives 1.03 J/m², as the mean of its two sides."]}, "run_times": {"this_property": ["The learned potential PET-OMat, first guess at the structure, which DFT may not use (12 atoms): 8 s on 4 vCPUs (AMD EPYC).", "The learned potential PET-OMat, screening and relaxations of candidate slabs, 3 runs (at most 112 atoms): from 57 s (1 face) to 2.9 min (12 faces) on 16 vCPUs (AMD EPYC), summing to 5.1 min.", "r²SCAN relaxation in a fixed cell, 6 runs (cell with vacuum): from 22 s (24 atoms, 36 k-points, 4 steps) to 3.1 min (72 atoms, 12 k-points, 6 steps) on 16 vCPUs (AMD EPYC), summing to 8.6 min.", "r²SCAN single point, 10 runs: from 22 s (24 atoms, 81 k-points, cell with vacuum) to 1.8 min (36 atoms, 45 k-points, cell with vacuum) on 16 vCPUs (AMD EPYC), summing to 9.7 min.", "r²SCAN single point (12 atoms, 567 k-points): 13 s on 4 vCPUs (AMD EPYC).", "Together these used 6.3 vCPU-hours.", "These runs were for 6 cuts of its faces together."]}}